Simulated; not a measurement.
{"formula": "NiSnSe4", "space_group": "C2/m", "property": "Mössbauer parameters", "of": {"nucleus": "119Sn"}, "method": {"name": "r²SCAN+rVV10", "program": "dft", "known_error": "In our tests its isomer shifts missed 27 measured ones by 0.12 mm/s on average, and its splittings were typically a quarter off, and too large for tin(II)."}, "notes": ["The parameters are for atoms at rest. Velocities are for the γ ray of 23.87 keV. The splitting has the sign of eQVzz, for the excited level's tabulated quadrupole moment Q of −132 mb (Stone, IAEA, INDC(NDS)-0833, 2021).", "The isomer shift is against CaSnO₃ or SnO₂, from the density at the nucleus by a straight line that is fitted to the measured shifts of 27 sites. How well it ranks similar crystals hasn't been tested.", "Spin–orbit coupling is left out, which can move the gradients at and beside Sn. In our tests it moved some heavy elements' by next to nothing, and Bi's in Bi₂Se₃ by over half."], "structure": {"cell": {"a": 11.377, "b": 3.705, "c": 6.372, "beta": 100.37}, "sites": [["Ni", "2a", 0, 0, 0], ["Sn", "2d", 0, 0.5, 0.5], ["Se", "4i", 0.1325, 0, 0.3454], ["Se", "4i", 0.3818, 0, 0.0979]], "relaxed_in": "r²SCAN+rVV10", "starting_structure": "a calculated one from the Open Quantum Materials Database"}, "values": {"sites": {"Sn": {"isomer_shift_mm_per_s": 1.51, "quadrupole_splitting_mm_per_s": 0.21, "Vzz_1e21_V_per_m2": -2.54, "asymmetry": 0.32, "Vzz_axis": "along c"}}}, "ground_state": {"method": "r²SCAN+rVV10", "program": "dft", "energy_above_hull_meV_per_atom": 62, "magnetic_order": "none"}, "notes_on_the_results": {"notes": ["By Löwdin's projections, Sn's valence shell holds 1.28 s and 2.10 p electrons, of which the p orbital along the axis of Vzz holds 0.71 electrons, and the two across it 0.69 each on average. These counts move charge from anions to cations, so they compare only between sites with like neighbours, and to about 0.03 electron. In our tests an imbalance of under 0.2 electron followed the gradient poorly. In a few test crystals an s electron was worth about +3.6 mm/s of shift, and a p electron −0.4.", "The remaining notes are on the crystal's structure and ground state.", "The crystal's relaxation began in space group P-1 with 6 atoms in the primitive cell, and ended within 0.03 Å of the higher symmetry of space group C2/m."]}, "run_times": {"this_property": ["r²SCAN+rVV10 single point with electric field gradients, 2 runs (6 atoms): 30 s (1,496 k-points) and 43 s (3,168 k-points) on 16 vCPUs (AMD EPYC).", "r²SCAN+rVV10 single point (6 atoms, 756 k-points): 23 s on 16 vCPUs (AMD EPYC).", "Together these used 26 vCPU-minutes."]}}